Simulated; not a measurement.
{"material": "amorphous Sn₅₁Al₃₀Si₁₉ oxide", "family": "amorphous oxide semiconductors", "design": {"base": "Sn", "second": "Al", "second_percent": 30, "third": "Si", "third_percent": 19, "fourth": null, "fourth_percent": 0}, "nominal_atomic_percent": {"Al": 10.53, "O": 64.91, "Si": 6.67, "Sn": 17.89}, "method": "The learned potential PET-MAD-S 1.6 cooled 6 melts of about 101 atoms (starting temperature 3100 to 4000 K) at 68 to 89 K/ps, with its pressure corrected to DFT's, to 45% of their starting temperature, and then to 300 K in a few ps. r²SCAN+rVV10 then relaxed each glass's atoms and volume at 0 K. Springs kept the hot anions from pairing. So fast a quench leaves more disorder than a real glass has, and the composition may really crystallise or unmix. VASP then calculated the cells in r²SCAN+rVV10 at one k-point, without spin. A cell counts as relaxed if no force is over 0.15 eV/Å. A learned potential proposes how the ions follow a strain or a field, and directions in which it slides are pinned. That can leave one cell's modulus a fifth too high. The moduli are Voigt's averages, an upper bound. Neighbours are counted within 1.32 times the cation's usual distance to its three nearest anions, and their means are over the cations. The mean bond length averages each kind of bond's median. The formation energy is from the elements' crystals and molecules, whose runs had their own cutoff and k-meshes, with no correction. The electrons' responses are plain r²SCAN's. The spectrum is of independent electrons on a finer mesh, with the empty bands raised by HSE06's shift. Tauc's line is fitted where α is 30,000 to 200,000 per cm, and no gap is given where it ends well below the cells' lowest transitions. The index is at 633 nm, from ε∞ in a finite field, with that spectrum's dispersion.", "check_against_measurements": {"summary": "Against measurements on dense films and bulk glasses of oxides and oxynitrides, this method's mean error, and its root-mean-square error in a change, were: density 1% low and 5% (45 cases); Young's modulus 18% low and 21% (29 cases); index 1% high and 3% (34 cases); dielectric constant κ 3% low and 37% (76 cases); Tauc gap 13% low and 23% (31 cases, and 1 with no value). Over amorphous materials of all sorts, they were 1% high and 2% for 50 bond lengths, and 1% high and 13% for 53 coordination numbers. No formation energy or thermal conductivity was compared.", "properties": {"density": {"bar": "met", "least_change_taken_as_resolved": "12%"}, "Young's modulus": {"bar": "missed, with an error in a change of 21% (23% among films), against a bar of 11% and 64% for predicting no change", "least_change_taken_as_resolved": "26%"}, "refractive index": {"bar": "missed, with an error in a change of 4.1% among films, against a bar of 3.5% and 19% for predicting no change", "least_change_taken_as_resolved": "7%"}, "dielectric constant κ": {"bar": "missed, with an error in a change of 37% (45% among films), against a bar of 15% and 90% for predicting no change", "least_change_taken_as_resolved": "57%"}, "mean bond length": {"bar": "missed, with an error in a change of 2.7% among films, against a bar of 2% and 22% for predicting no change", "least_change_taken_as_resolved": "4%"}, "mean coordination number": {"bar": "missed, with an error in a change of 13% (15% among films), against a bar of 10% and 69% for predicting no change", "least_change_taken_as_resolved": "17%"}}}, "density_g_per_cm3": {"mean": 4.921, "standard_error": 0.08, "cells": 6}, "youngs_modulus_gpa": {"mean": 110.417, "standard_error": 2.689, "cells": 6}, "refractive_index": {"mean": 1.868, "standard_error": 0.006, "cells": 4}, "static_dielectric_constant": {"mean": 13.124, "standard_error": 0.609, "cells": 4}, "mean_coordination": {"mean": 5.193, "standard_error": 0.039, "cells": 6}, "mean_bond_length_angstrom": {"mean": 1.936, "standard_error": 0.003, "cells": 6}, "formation_energy_ev_per_atom": {"mean": -2.337, "standard_error": 0.005, "cells": 6}, "reuss_lower_bound_on_youngs_modulus_gpa": 87.078, "neighbours": {"Al": {"O": {"number": 4.922, "median_distance_angstrom": 1.83}}, "O": {"Al": {"number": 0.804, "median_distance_angstrom": 1.83}, "Si": {"number": 0.413, "median_distance_angstrom": 1.635}, "Sn": {"number": 1.592, "median_distance_angstrom": 2.068}}, "Si": {"O": {"number": 4.05, "median_distance_angstrom": 1.635}}, "Sn": {"O": {"number": 5.778, "median_distance_angstrom": 2.068}}}, "notes_on_the_results": {"remarks": ["HSE06's highest filled and lowest empty levels at Γ, which may be a defect's, lie 3.07, 2.83, 3.38, 3.27 eV apart in the cells. It puts the six levels on each side of the gap 1.17 eV further apart, on average, than r²SCAN does.", "No Tauc gap is given, since the fitted line ends below the cells' lowest transitions.", "The cells' own indices are 1.858, 1.879, 1.877, 1.859, and those cells' mean density is 5.027 g/cm³."]}, "run_times": ["melt and quench on the learned potential PET-MAD-S 1.6 (with VASP's single points, to correct its pressure), 6 runs (100 to 102 atoms): 2,628 to 4,649 s each on 16 vCPUs (AMD EPYC, Intel Xeon).", "r²SCAN+rVV10 relaxation in VASP, 6 runs (100 to 102 atoms): 263 to 697 s each on 16 vCPUs (AMD EPYC, Intel Xeon).", "r²SCAN response to a field in VASP, 4 runs (100 to 102 atoms): 771 to 1,670 s each on 16 vCPUs (AMD EPYC, Intel Xeon).", "r²SCAN+rVV10 force constants in VASP, 4 runs (100 to 102 atoms): 641 to 770 s each on 16 vCPUs (AMD EPYC, Intel Xeon).", "r²SCAN+rVV10 elastic constants in VASP, 6 runs (100 to 102 atoms): 965 to 1,516 s each on 16 vCPUs (AMD EPYC, Intel Xeon).", "HSE06 levels in VASP, 4 runs (100 to 102 atoms): 180 to 262 s each on 16 vCPUs (AMD EPYC).", "r²SCAN optical spectrum in VASP, 4 runs (100 to 102 atoms): 716 to 1,563 s each on 16 vCPUs (AMD EPYC, Intel Xeon)."]}